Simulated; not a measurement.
{"defect": "a dangling bond on N, backed by two Al and one Ga", "passivant": "H", "place": "1.0 Å into the Al₀.₂₅Ga₀.₇₅N from interface 2, the N face, (000-1), of Al₀.₂₅Ga₀.₇₅N under Si₃N₄", "stack": "Si₃N₄ on the polar faces of Al₀.₂₅Ga₀.₇₅N", "series": ["one dangling bond's passivants (at H162, a dangling bond on N, backed by two Al and one Ga) in a stack of Si₃N₄ on the polar faces of Al₀.₂₅Ga₀.₇₅N, by the passivant", "H on the dangling bonds in a stack of Si₃N₄ on the polar faces of Al₀.₂₅Ga₀.₇₅N", "H, at the dangling bond that H162 leaves in a stack of Si₃N₄ on the polar faces of Al₀.₂₅Ga₀.₇₅N, and in stacks of the same bonding, by the channel's share of Al"], "model": "The clean cell has 292 atoms and is 11.5 × 11.5 Å in the plane. It repeats 12 Å of Al₀.₂₅Ga₀.₇₅N and 11 Å of amorphous Si₃N₄, with no vacuum. In the plane the Al₀.₂₅Ga₀.₇₅N has r²SCAN's lattice constant of GaN (a = 3.184 Å). About a quarter of each plane's cations are Al, at random, but its band edges are an ordered alloy's. The film is one small network of about 3.0 g/cm³, which stands in for the glass. 10% of its atoms are H, which its band edges and permittivity leave out. Interface 1 has ten Ga–N and three Al–N bonds to the film. Interface 2 has seven N–Si bonds to the film, with three threefold N atoms left unbonded to it. Both faces' bonding was chosen by counting electrons, to fill every bond and to offset the crystal's polarisation. In r²SCAN the highest filled level, which lies mostly on N in the film, is 0.5 eV over the channel's valence edge. The cell has one twofold N atom, five fourfold N atoms and one fivefold Si atom. The cell has the bonds of a model of Si₃N₄ on the polar faces of GaN. That is one of 48 networks that were annealed by switching bonds under a model of springs, with 21 H atoms on chosen sorts of site. The learned potential PET-MAD relaxed the lowest, and r²SCAN chose among eight for a low energy, a clean gap, a small field in the channel and a usual density. The cell was aged until 47 anneals and pushes with PET-MAD proposed nothing that r²SCAN put 0.01 eV lower. r²SCAN then relaxed its atoms and its period. A real interface has many local structures, and this is only one.", "method": "Plane-wave PAW DFT in our DFT code, with waves that fade out about a cutoff of 510 eV and end at 561, the one k-point (¼, ¼, ¼) and 0.01 eV of Gaussian smearing. The meta-GGA r²SCAN and the screened hybrid HSE06 each relaxed all the atoms, at a fixed lattice. The learned potential PET-MAD, which knows no charge, relaxed 12 starts of the bare defect and 13 with the passivant, and proposed their forms. Rough neutral single points, and then the relaxed states' orbitals, suggested which charges could be stable with the Fermi level between about 0.0 and 4.9 eV on HSE06's scale below. No charge past ±4 was tried, nor past ±2 in a cell that differs from the clean one only by an O atom or an added H. r²SCAN relaxed the likeliest forms, and any that were built by rule, with the charge +1, 0 or −1 when bare and 0 with the passivant. In each charge that the passivated one held, it also relaxed any new form among the lowest two that another learned potential found from those forms and 32 or more distortions. HSE06 relaxed the lowest of them, and further starts. Each charge's lowest state was then solved again with a free spin and a search for lower electronic states. A charge counts only if it stays at the defect, and its periodic images are removed by this study's own solution of Komsa and Pasquarello's model for layered dielectrics. The single points are only of the charges that HSE06 holds. So small a cell can't show a shallow level. A layer's band edges are calculated apart, in the same functional on a k-mesh, and lined up by the potential at its inner atoms. They are the bulk material's, and lack a thin layer's confinement, though a monolayer's are those of the lone sheet. A crystal's have r²SCAN's shift from spin–orbit coupling, which nothing else has, and a glass's lie in the tails of its bands. No energy has vibrations or temperature.", "known_errors": "Against 10 measured activation energies of H₂'s reaction with dangling bonds and of the H's loss, with zero-point terms, HSE06 was 0.35 eV off on average (16% of their size). That missed our marks, but beat predicting no change between like cases. The others' mean misses were: HISS 0.36 eV (17%), r²SCAN 0.39 eV (18%). At the Si and Ge of a channel, its barriers counted from H₂ in the gas were on average 0.33 eV too low (21%), and its energies to free an H atom 0.48 eV too high (18%). Some of the measured barriers count from H₂ dissolved in the oxide, which could move that first error by 0.1 eV (6%) either way. Those are all in Si, SiGe, SiC or SiO₂, and no other material's, passivant's or step's energy was checked. r²SCAN's anharmonic X–H stretches were on average 2.6% from 12 measured ones, some of them on free surfaces. That failed our check, as it did no better between like cases than predicting no change. Against 10 measured levels of dangling bonds at Si and SiC under SiO₂, HSE06 was 0.58 eV off on average (28% of the gap). That failed our check, as it did no better between like cases than predicting no change. On Si its +1/0 levels were on average 0.31 eV too low (28%), and its 0/−1 levels 0.13 eV too high (12%). On SiC those of a C adatom over a second-layer C, which may not be the measured centre, were 2.01 eV too high (62%). On the hollow site, which was tried afterwards, its +1/0 level was 0.43 eV too low (13%), and its 0/−1 level 0.92 eV too high (28%). Against 46 measured levels of main-group defects in bulk crystals, placed in the middle of such stacks' channels, HSE06 gave a value for 43, and was 0.13 eV off on average (7% of the gap). That missed our marks, but beat predicting no change between like cases. Against 24 measured levels of transition metals placed likewise, HSE06 was 0.18 eV off on average (13% of the gap). That passed our check. Against 9 measured levels in insulators, which are less surely assigned, HSE06 gave a value for 7, and was 0.54 eV off on average (8% of the insulator's calculated gap), mostly too low. That missed our marks, but beat predicting no change between like cases. Against 36 measured valence offsets at insulators, HSE06 was 0.73 eV off on average (36% of their size), mostly too low. That missed our marks, but beat predicting no change between like cases. HSE06's isotropic hyperfine couplings were a median of 22% from 9 measured ones. That missed our marks, but beat predicting no change between like cases. This stack's HSE06 barrier for holes from Al₀.₂₅Ga₀.₇₅N into amorphous Si₃N₄, at its (0001) face, is 0.83 eV (19% of the latter layer's calculated gap) under one laboratory's measurement. This stack's HSE06 barrier for electrons from Al₀.₂₅Ga₀.₇₅N into amorphous Si₃N₄, at its (0001) face, is 0.70 eV (94%) over one laboratory's measurement. At the nitride's K centre (a dangling bond on Si with three N behind it), HSE06 had the neutral's spin on that Si, as measured, at 6 of 6 sites, and the measured negative U at 2 of 6 sites (with no value at 1). The mean of its two levels was 1.22 eV too low (27% of the gap). This is no independent check. A 4×4 k-mesh moved r²SCAN's formation energies of seven defects by up to 0.03 eV (about 1%) in a stack on Si that is 12 Å wide, and a Si vacancy's by 0.18 eV (about 5%) in one of 11 Å. The search for forms had one round unless the method says two, and it can miss a lower one, above all in a glass. After one round, a harder search put some charge over 0.1 eV lower in r²SCAN in 18 of 70 random defects, by 0.55 eV on average (19% of those formation energies) and up to 1.3. After two, a third round did so in 8 of 50 others, by 0.47 eV on average (23% of those formation energies) and up to 1.0. A state with fewer than two unpaired electrons had our DFT code's light search for lower electronic states, and its standard one lowered none of 180 such states. In 139 defects, VASP's r²SCAN levels on the same structures differed by 0.02 eV on average (0.8% of the first layer's HSE06 gap). In 73 cases drawn at random, a wider search from another seed found a passivated form over 0.1 eV lower in r²SCAN for 21, by up to 3.44 eV (74% of its binding energy). In 69 cases, VASP's r²SCAN binding energy on the same structures differed by 0.03 eV on average (0.5%).", "notes": ["The passivated site is the clean stack's own, which was built round this H.", "In each charge the search preferred forms in which the passivant stays as a cap on that atom. One with other bonds can be lower.", "The lone interstitial: In HSE06's charge +1 it brings the new bonds N5–Al50 and N65–H293. In HSE06's charge −1 it brings the new bonds Al50–H293, Al51–H293 and Al56–H293.", "In HSE06 the valence band of amorphous Si₃N₄ reaches into the gap of Al₀.₂₅Ga₀.₇₅N, to 0.48 eV, so a level or a Fermi level under that lies in that band.", "With the passivant: No other charge was run, as no form had an orbital at the defect that could take one in that range. This cell can't show a shallow level."], "conventions": "Edges, levels and orbitals count from each functional's own valence edge of Al₀.₂₅Ga₀.₇₅N, where that layer comes nearest to the bare defect, though a lone interstitial inside that layer counts from the edge at its own place. A built-in field makes that edge vary with depth, which moves any energy that changes the charge. A binding energy is what it takes to remove the passivant, and a reaction energy is negative where passivation gives energy off. An energy at an edge or at mid-gap has the Fermi level there in Al₀.₂₅Ga₀.₇₅N, and each defect in its lowest held charge. Atoms keep their numbers in the clean stack, added ones follow those, and z runs across the layers. Each near atom is at its periodic image nearest the defect, so a bond may cross the cell's edge. An IAO charge is an atom's charge in our DFT code's intrinsic atomic orbitals.", "band_edges_eV": {"HSE06": {"Al₀.₂₅Ga₀.₇₅N": {"valence": 0.0, "conduction": 3.72}, "amorphous Si₃N₄": {"valence": 0.48, "conduction": 4.92}}, "HISS": {"Al₀.₂₅Ga₀.₇₅N": {"valence": 0.0, "conduction": 4.6}, "amorphous Si₃N₄": {"valence": 0.43, "conduction": 5.71}}, "TASK": {"Al₀.₂₅Ga₀.₇₅N": {"valence": 0.0, "conduction": 3.68}, "amorphous Si₃N₄": {"valence": 0.56, "conduction": 5.07}}, "r²SCAN": {"Al₀.₂₅Ga₀.₇₅N": {"valence": 0.0, "conduction": 2.9}, "amorphous Si₃N₄": {"valence": 0.56, "conduction": 4.12}}, "G₀W₀ from HSE06, in the bulk crystal, on HSE06's scale, with no like correction to the defect's levels": {"known_error": "G₀W₀'s edges aren't shown to be better than the hybrids'. It has no vertex terms or vibrations, its gap of Si is 1.41 eV, or 26% over the 1.12 measured at room temperature, and a start from r²SCAN made seven crystals' gaps 6 to 15% narrower.", "Al₀.₂₅Ga₀.₇₅N": {"valence": -0.83, "conduction": 3.66}}}, "binding_energy_eV": {"against a free H atom": {"with both in charge 0": {"HSE06": 4.83, "HISS": 4.86, "r²SCAN": 4.74}, "at the valence edge": {"HSE06": 4.83, "HISS": 4.86, "r²SCAN": 4.74}, "at mid-gap": {"HSE06": 4.41, "HISS": 4.46, "r²SCAN": 4.25}, "at the conduction edge": {"HSE06": 2.55, "HISS": 2.16, "r²SCAN": 2.8}}, "against interstitial H, as found at one place 5.8 Å into the Al₀.₂₅Ga₀.₇₅N": {"at the valence edge, where HSE06 gives that the charge +1": {"HSE06": 0.8, "r²SCAN": 1.3}, "at mid-gap, where HSE06 gives that the charge +1": {"HSE06": 2.24, "r²SCAN": 2.26}, "at the conduction edge, where HSE06 gives that the charge −1": {"HSE06": 1.32, "r²SCAN": 1.75}}}, "reaction_energy_at_mid-gap_eV": {"exchanging atoms with H₂ molecules": {"HSE06": -2.15, "HISS": -2.2, "r²SCAN": -1.92}}, "effect on the gap of Al₀.₂₅Ga₀.₇₅N": {"bare, it has a deep level in the gap; with the passivant, it is neutral across the gap": ["HSE06", "HISS", "r²SCAN"]}, "lowest_held_charges_as_the_Fermi_level_rises_through_that_gap": {"bare": {"HSE06": ["0", "−1"], "HISS": ["0", "−1"], "TASK": ["0", "−1"], "r²SCAN": ["0", "−1"]}, "passivated": {"HSE06": ["0"], "HISS": ["0"], "r²SCAN": ["0"]}}, "charge_transition_levels_eV": {"bare": {"0/−1": {"HSE06": 1.44, "HISS": 1.9, "TASK": 0.9, "r²SCAN": 0.96}}, "passivated": "No deep level was found."}, "agreement_of_the_functionals": {"spread_of_the_binding_energy_at_mid-gap": "0.21 eV, or 5% of HSE06's binding energy", "all_give_the_reaction_with_the_elements_one_sign": true, "all_give_one_effect_on_the_gap": true}, "bare_at_mid-gap_in_HSE06": [{"charge": "−1", "net_spin_moment_mu_B": 0, "atoms": [{"atom": "N15", "bonds_angstrom": {"Al30": 1.801, "Al22": 1.813, "Ga29": 1.84}, "bond_angles_degrees": [114.8, 114.8, 115.8], "iao_charge": -1.07, "iao_charge_in_the_clean_stack": -0.94}], "largest_move_of_a_host_atom_angstrom": {"within 5 Å": 0.11, "beyond": 0.03}, "localised_orbitals": [{"eV": 1.1, "spin": "both", "filling": 1.0, "share_on_the_near_atoms": 0.77, "largest_shares": {"N15": 0.34, "N1": 0.29, "N173": 0.06}}], "included_correction_for_periodic_images_eV": 0.12}], "passivated_in_HSE06": [{"charge": "0", "net_spin_moment_mu_B": 0, "atoms": [{"atom": "N15", "bonds_angstrom": {"H162": 1.023, "Al30": 1.902, "Al22": 1.921, "Ga29": 1.939}, "bond_angles_degrees": [103.6, 103.7, 110.9, 111.5, 111.7, 114.8], "iao_charge": -0.94, "iao_charge_in_the_clean_stack": -0.94}, {"atom": "H162", "bonds_angstrom": {"N15": 1.023}, "iao_charge": 0.31, "iao_charge_in_the_clean_stack": 0.31}], "distances_across_the_defect_angstrom": {"N15–H162": 1.02}, "largest_move_of_a_host_atom_angstrom": {"within 5 Å": 0.01, "beyond": 0.0}, "included_correction_for_periodic_images_eV": 0.0, "near_atoms_angstrom": {"N15": [0.02, 0.01, 0.51], "H162": [-0.02, -0.01, -0.51], "Al30": [-1.29, 1.3, 1.0], "Ga29": [-0.4, -1.82, 1.02], "Al22": [1.78, 0.52, 1.11], "N173": [-2.05, -0.72, -1.93], "N9": [-0.78, 3.0, 0.15], "N1": [2.13, 2.21, 0.64], "H174": [-2.29, -2.14, -0.41], "N3": [0.98, -3.04, 0.21], "N6": [3.06, -0.77, 0.53], "N14": [-3.07, 0.75, 0.69], "N13": [-2.23, -2.3, 0.6], "H176": [1.38, -1.24, -2.76], "N45": [-1.31, 1.26, 2.92], "H172": [0.85, 1.24, -3.15], "N44": [-0.44, -1.83, 2.98], "N37": [1.8, 0.4, 3.01], "Ga60": [0.01, -0.03, 3.61]}}], "hydrogen's_vibrations_in_r²SCAN": {"charge": "0", "stretches_with_only_that_bond's_atoms_moving_per_cm": [{"bond": "N15–H162", "length_angstrom": 1.026, "with_H": {"harmonic": 3360, "anharmonic_fundamental": 3202}, "with_D": {"harmonic": 2455, "anharmonic_fundamental": 2371}}], "harmonic_modes_of_its_H_with_all_other_atoms_held_per_cm": [817, 1001, 3258], "their_zero_point_energy_eV": {"H": 0.315, "D": 0.223}}, "run_times": ["r²SCAN relaxation in our DFT code, 32 runs (291 to 293 atoms): 58 to 678 s each on 16 vCPUs (AMD EPYC, Intel Xeon, Intel Xeon 6975P-C).", "search of the defect's forms with the learned potential PET-MAD, 4 runs (291 to 293 atoms): 330 to 467 s each on 16 vCPUs (AMD EPYC, Intel Xeon).", "r²SCAN single point with a search for lower states in our DFT code, 7 runs (291 to 293 atoms): 136 to 545 s each on 16 vCPUs (AMD EPYC, Intel Xeon).", "r²SCAN rough single points on the proposed forms in our DFT code, 10 runs (291 to 293 atoms): 68 to 198 s each on 16 vCPUs (AMD EPYC, Intel Xeon).", "HSE06 relaxation in our DFT code, 2 runs (292 atoms): 262 to 342 s each on 16 vCPUs (AMD EPYC).", "HSE06 single point with a search for lower states in our DFT code, 7 runs (291 to 293 atoms): 33 to 307 s each on one H200.", "HSE06 relaxation in our DFT code, 8 runs (291 to 293 atoms): 14 to 34 s each on one H200.", "HISS single point with a search for lower states in our DFT code, 3 runs (291 to 292 atoms): 59 to 66 s each on one H200.", "TASK single point with a search for lower states in our DFT code, 3 runs (291 to 292 atoms): 134 to 638 s each on 16 vCPUs (AMD EPYC, Intel Xeon).", "relaxations with a learned potential, and not DFT, 7 runs (292 to 293 atoms): 7 to 16 s each on one shared H100.", "HSE06 single point with a search for lower states in our DFT code (292 atoms): 895 s on 32 vCPUs (AMD EPYC).", "HISS single point with a search for lower states in our DFT code (292 atoms): 871 s on 32 vCPUs (AMD EPYC).", "r²SCAN displacements of hydrogen in our DFT code (292 atoms): 527 s on 16 vCPUs (AMD EPYC)."]}